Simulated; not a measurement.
{"formula": "K3TiO3(NH2)", "space_group": "P-1", "property": "band gap", "method": {"name": "HSE06, without phonons or spin–orbit coupling, but for the values that name the coupling", "program": "dft"}, "notes": ["HSE06's band edges were sought on its k-mesh, at points where the ground state's bands lie at or near their edges, and where its own levels pointed to a narrower gap. So a place that symmetry doesn't fix is usually taken from those bands, and is only rough.", "Coordinates of k are in the reciprocal axes of the conventional cell."], "structure": {"cell": {"a": 6.425, "b": 6.716, "c": 7.325, "alpha": 95.81, "beta": 101.74, "gamma": 91.95}, "sites": [["K", "2i", 0.165, 0.1936, 0.4871], ["K", "2i", 0.225, 0.5214, 0.8697], ["K", "2i", 0.2613, 0.0878, 0.0303], ["Ti", "2i", 0.2833, 0.6998, 0.306], ["O", "2i", 0.0641, 0.8536, 0.244], ["O", "2i", 0.2004, 0.4414, 0.2345], ["O", "2i", 0.5083, 0.2298, 0.8099], ["N", "2i", 0.3694, 0.75, 0.5928], ["H", "2i", 0.4033, 0.8955, 0.6504], ["H", "2i", 0.4962, 0.673, 0.6523]], "relaxed_in": "r²SCAN", "starting_structure": "a calculated one from the Open Quantum Materials Database"}, "values": {"band_gap_eV": 5.3, "gap_type": "indirect, but nearly direct", "valence_top_at": "near k = (0.33, 0, 0.17)", "conduction_bottom_at": "Γ", "least_direct_gap_eV": 5.31, "least_direct_gap_at": "Γ", "band_gap_with_spin_orbit_eV": 5.3}, "ground_state": {"method": "r²SCAN", "program": "dft", "energy_above_hull_meV_per_atom": 20, "band_gap_eV": 4.37, "magnetic_order": "none"}, "notes_on_the_results": {"notes": ["Spin–orbit coupling doesn't change the gap in r²SCAN on this structure, and so is taken not to change HSE06's."], "on_the_method": {"known_error": "In our tests on 35 oxides of early transition metals to which it gave over 4 eV, HSE06's gap was always wider than the measured one, mostly an edge of absorption, by 1.0 eV on average."}}, "run_times": {"this_property": ["HSE06 single point with band energies (20 atoms, 18 k-points, bands at 7 k-points): 21 s on 16 vCPUs (Intel Xeon).", "r²SCAN+SOC single point with band energies (20 atoms, 36 k-points, with a search for the band edges over many further k-points): 22 s on 16 vCPUs (Intel Xeon).", "Together these used 11 vCPU-minutes.", "Of these, the runs added for a study of the band edges with spin–orbit coupling (methods run: r²SCAN+SOC) used 5.9 vCPU-minutes.", "A calculation may also rest on runs that weren't added for it."]}}